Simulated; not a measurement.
{"formula": "Sr2Pd4In3Bi", "space_group": "P-4m2", "property": "optical response and colour of a metal", "method": {"name": "r²SCAN", "program": "dft", "known_error": "In our tests on 21 metals, its reflectance near 633 nm missed the measured one by 4 percentage points in the median, but by 19 to 28 in copper, TiN and AuAl₂, and in an earlier test by 38 in VN."}, "notes": ["The spectrum is that of independent particles, without local fields or spin–orbit coupling. The free electrons' damping isn't calculated, but taken as 0.1 eV. The transitions between bands are smeared by 0.1 eV, and their lifetimes, which would smooth peaks and dips, are left out.", "A reflectance is a flat surface's at normal incidence, and the colour is that of its mirror reflection in daylight. They and ε are means over polarisations. The film is free-standing and has that mean ε, and the sunlight is AM1.5G. The sphere is far smaller than the wavelength, and a value for a range is a mean over photon energy.", "The lowest plasmon is taken as the first energy at which ε₁ rises through zero with an ε₂ under 2, or under 5 if that zero is sharp. The strongest peak of energy loss can lie far higher. Over 8 eV ε₁ often grazes zero, so the plasmon can be many eV wide, and another zero could have counted. Its energy hasn't been tested against measurement."], "structure": {"cell": {"a": 4.766, "c": 10.588}, "sites": [["Sr", "2g", 0, 0.5, 0.2366], ["Pd", "1a", 0, 0, 0], ["Pd", "1b", 0.5, 0.5, 0], ["Pd", "2g", 0, 0.5, 0.6338], ["In", "1c", 0.5, 0.5, 0.5], ["In", "2g", 0, 0.5, 0.8845], ["Bi", "1d", 0, 0, 0.5]], "relaxed_in": "r²SCAN", "starting_structure": "a calculated one from the Alexandria database"}, "values": {"unscreened_plasma_energy_of_free_electrons_eV": 4.21, "least_unscreened_plasma_energy_over_polarisations_eV": 2.65, "polarisation_of_plasmon_and_onset": "across c", "lowest_plasmon_eV": 10.44, "interband_onset_eV": null, "reflectance_percent": {"450 nm": 45, "550 nm": 70, "633 nm": 75, "650 nm": 76}, "permittivity_at_633_nm": {"ε1": -13, "ε2": 8.6}, "interband_ε2": {"0.5 eV": 89, "0.75 eV": 53, "1 eV": 47, "1.25 eV": 34, "1.5 eV": 20, "2 eV": 8.0, "3 eV": 5.4, "5 eV": 5.5}, "plasmonic_quality_−ε1/ε2_at_633_nm": 1.5, "colour_CIELAB": {"L*": 86, "a*": -2, "b*": 20, "C*": 20}, "sunlight_absorbed_by_an_opaque_piece_percent": 30, "daylight_through_a_10_nm_film_percent": 47, "width_of_hyperbolic_range_eV": 0.0, "absorption_of_a_small_sphere_in_water_um2_per_um3": {"400 to 700 nm": 36, "700 to 1350 nm": 3.4}, "mean_interband_ε2_from_800_to_2500_nm": 45}, "ground_state": {"method": "r²SCAN", "program": "dft", "energy_above_hull_meV_per_atom": 100, "magnetic_order": "none"}, "notes_on_the_results": {"notes": ["The free electrons' plasma energy is 4.21 eV (4.8 across c and 2.6 along c). The plasmon is given for light polarised across c, where the crystal conducts best. That polarisation's ε₁ first rises through zero at 3.89 eV, but with an ε₂ of 5.1 that is too damped to count as a plasmon. The lowest zero that is sharp, or has little loss, is the plasmon at 10.44 eV.", "Up to 8 eV, the mean ε₂ of the transitions between bands has a local peak of 6.4 at 4.7 eV. For light polarised across c, the ε₂ of the transitions between bands is already over 1 at 0.3 eV, the lowest energy that is looked at, so no onset is given. A clear window, in which it stays under 1 just above the plasmon, is looked for only where the plasmon lies under 5 eV.", "At 633 nm, depending on the polarisation, it reflects 77% across c and 72% along c, a contrast of 4 points by the unrounded values.", "The absorption of a small sphere of it in water has no strong, clear peak between 0.5 and 5 eV, but rises to 83 μm² per μm³ by 5 eV. The sphere's plasmon needs ε₁ near −3.5 and a small ε₂.", "From 3.34 eV to 3.89 eV, ε₁ is negative for one polarisation and positive for another, and that is the widest of several such stretches. But to count as hyperbolic it has to be larger in size than ε₂ in both, and no such range is 0.05 eV wide. Within that stretch it comes nearest at 3.52 eV, where ε is −0.92 + 5.0i across c and 0.95 + 5.1i along c."]}, "run_times": {"this_property": ["r²SCAN single point with independent-particle optics (10 atoms, 256 k-points, 128-point k-mesh for the optics, 174 bands, k·p interpolation between the k-points): 2.6 min on 4 vCPUs (AMD EPYC)."]}}